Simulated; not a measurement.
{"formula": "Bi2W2O9", "space_group": "Pbcn", "property": "point defect", "of": {"defect": "N on O's site", "site": ["O", "8d", 0.0879, 0.4694, 0.9937]}, "method": {"name": "HSE06 supercell at one k-point, with the atoms held where r²SCAN left them after a search in PBEsol, and corrected for its size", "program": "VASP 6.6.1, with our DFT code for the band gap and the permittivities, and pydefect 0.10.1 for the correction", "known_error": "Only two deep acceptors' levels were checked, which were 0.06 and 0.13 eV deeper than measured."}, "notes": ["Only the nearest neighbours are listed, so longer bonds may be left out.", "In such a compound of Bi and W, HSE06's gap may be too wide as well as too narrow, and the levels' depths err with it."], "caution": "Some of these results are doubtful; see the notes after them.", "values": {"host_band_gap_eV": 3.57, "stable_charges": null, "transition_levels": [{"charges": "+3/+2", "above_valence_band_eV": 0.78, "below_conduction_band_eV": 2.79}, {"charges": "+2/-1", "above_valence_band_eV": null, "below_conduction_band_eV": null}]}, "structure": {"cell": {"a": 23.836, "b": 5.436, "c": 5.458}, "sites": [["Bi", "8d", 0.1963, 0.2282, 0.1342], ["W", "8d", 0.0764, 0.2543, 0.6666], ["O", "4c", 0, 0.6911, 0.25], ["O", "8d", 0.0655, 0.0424, 0.4254], ["O", "8d", 0.0879, 0.4694, 0.9937], ["O", "8d", 0.1515, 0.1809, 0.7268], ["O", "8d", 0.2498, 0.012, 0.4141]], "relaxed_in": "r²SCAN", "starting_structure": "a measured one from the Crystallography Open Database"}, "ground_state": {"method": "r²SCAN", "program": "our DFT code", "energy_above_hull_meV_per_atom": 0, "magnetic_order": "none"}, "notes_on_the_results": {"notes": ["Charges from +3 to −1 were calculated, in a supercell of 208 atoms whose images lie 10.9 Å apart. There, at one mean-value k-point, away from Γ, VASP relaxed 23 defect structures with PBEsol, and then, with r²SCAN, the best at each charge that the defect held. A relaxation stops, often at its first step in the second functional, once it is predicted to gain under 4 meV more in the first or 8 meV in the second, and that gain is counted. One that runs out of steps may have up to 50 meV left. The size correction (after Kumagai and Oba) uses a static permittivity of 31 to 56 by axis. Of three sites it is on the one that is lowest at a charge of −1, by 0.18 and 0.24 eV in PBEsol. Its other charges were started only there, and on another site its levels may differ. Of the nine sites that O has, only three were calculated.", "VASP then ran HSE06 on six of the defect's structures and on the perfect cell, with the atoms held. Those are the states that were stable in r²SCAN or might become so, and the hybrid hasn't tested any other charge. The valence-band top is the perfect cell's highest level, moved by r²SCAN's step from its k-point to the true top, and the gap of 3.6 eV is HSE06's by our DFT code. These values leave out spin–orbit coupling, which narrows the ground state's gap by 0.09 eV.", "The study in r²SCAN has these doubts. The closed shell at a charge of +1 came out unstable beside a stable open one, from whose structure it wasn't started. So a lower form or spin of it may have been missed, and its energy and levels aren't settled. The hybrid ran only on its structures, so a level beside a charge of +1 isn't settled here either.", "As the Fermi level rises through the gap, the defect's charge seems to go from +3 to +2, then −1. (+3/+2) lies 0.78 eV above the valence-band top and 2.79 eV below the conduction-band bottom. (+2/−1) isn't settled, and came out 1.45 eV above the valence-band top and 2.12 eV below the conduction-band bottom. It takes more than one electron at once (negative U), and there the charge +1 lies 0.28 eV higher and 0 lies 0.32 eV higher.", "Counting from the valence-band top, the study from r²SCAN's energies, in the same gap, has (+3/+2) at 0.82 eV; (+2/−1) at 1.34 eV. Not all of that study's levels are settled.", "At a charge of −1, it has 2 W at 1.77 to 2.06 Å, where O had 2 W at 1.79 to 2.15 Å. At a charge of +2, with one unpaired electron and 80% of the atoms' spin on one N and one O, it has 1 O at 1.34 Å and 1 W at 2.10 Å, where O had 2 W at 1.79 to 2.15 Å (of which 1 W is now 2.13 Å away), and one O atom has moved 1.5 Å towards the defect's site. At a charge of +3, it has 1 O at 1.25 Å and 1 W at 2.16 Å, where O had 2 W at 1.79 to 2.15 Å (of which 1 W is now 2.22 Å away), and one O atom has moved 1.8 Å towards the defect's site.", "At a charge of +3, HSE06 leaves a force of 1.2 eV/Å, net of any in the perfect cell, on an atom, so that state might gain up to some tenths of an eV by relaxing.", "The remaining notes are on the crystal's structure and ground state.", "The crystal's relaxation began in space group Pna2_1 with 52 atoms in the primitive cell, and ended within 0.03 Å of the higher symmetry of space group Pbcn.", "Without spin–orbit coupling, a wide gap in r²SCAN of an oxide of Bi is typically within about 10% of the measured edge of absorption."]}, "run_times": {"this_property": ["Our DFT code, r²SCAN single point (52 atoms, 18 k-points): 45 s on 4 vCPUs (AMD EPYC).", "Our DFT code, r²SCAN single point (52 atoms, 50 k-points): 35 s on 16 vCPUs (AMD EPYC).", "Our DFT code, HSE06 single point with band energies (52 atoms, 18 k-points, bands at 4 k-points): 6.8 min on 32 vCPUs (AMD EPYC).", "Our DFT code, r²SCAN single point with band energies (52 atoms, 30 k-points, bands at 4 k-points): 36 s on 16 vCPUs (AMD EPYC).", "Our DFT code, r²SCAN DFPT Γ-point phonons, permittivity and Born charges with their ground state (52 atoms, 24 k-points, further k-points of its own for the field's response): 12 min on 16 vCPUs (AMD EPYC).", "pydefect, finite-size charge corrections, 37 runs: 3 to 7 s each on 4 vCPUs, summing to 2.4 min.", "Its runs, timed or not, include those on the perfect crystal, and the semilocal search for the defect's structures."]}}